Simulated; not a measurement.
{"formula": "Ba3AcIr2O9", "space_group": "P6_3/mmc", "property": "band gap", "method": {"name": "HSE06, without phonons or spin–orbit coupling", "program": "The DFT code, with its own PAW data", "known_error": "We have no test on such magnets, and in our tests on 44 magnetic insulators of 3d metals HSE06 missed the measured gap by 0.7 eV on average."}, "notes": ["In our tests on eight semiconductors of Ru or Ir, HSE06's gaps were 0.3 eV wider than measured on average, and r²SCAN's were the nearer in six.", "HSE06 with spin–orbit coupling isn't set up here for magnets.", "Spin–orbit coupling, which is left out, may change this gap.", "An atomic sphere holds only a third to three quarters of a 4d or 5d ion's spin.", "The remaining notes are on the crystal's structure and ground state.", "Without a U, r²SCAN can turn an insulating oxide or halide with moments into a metal.", "r²SCAN can give a metal moments that are too large, or that the real one lacks, and can choose the wrong order."], "caution": "Some of these results are doubtful; see the notes after them.", "structure": {"cell": {"a": 5.951, "c": 15.624}, "sites": [["Ba", "2b", 0, 0, 0.25], ["Ba", "4f", "1/3", "2/3", 0.1164], ["Ac", "2a", 0, 0, 0], ["Ir", "4f", "1/3", "2/3", 0.6706], ["O", "6h", 0.5071, 0.0142, 0.25], ["O", "12k", 0.1784, 0.3568, 0.6003]], "relaxed_in": "r²SCAN", "starting_structure": "a guess, made by putting other elements into another crystal's structure, and relaxing or resizing it with learned potentials"}, "values": {"band_gap_eV": 0.73, "gap_type": null, "least_direct_gap_eV": null, "band_gap_with_spin_orbit_eV": null, "sizes_of_the_largest_moments_within_atomic_spheres_μB": {"Ir": 0.61, "O": 0.12}}, "ground_state": {"method": "r²SCAN", "program": "dft", "energy_above_hull_meV_per_atom": 0, "band_gap_eV": 0.0, "band_gap_with_spin_orbit_eV": 0.0, "magnetic_order": "ferromagnetic", "kind_of_order_is_decided_in_this_method": false}, "notes_on_the_results": {"notes": ["By itself the majority spin has a gap of 1.29 eV, and the minority spin one of 0.74.", "The band edges were sought over the whole zone, but the least direct gap wasn't.", "HSE06's state is the lowest that the DFT code found in a search among other orbitals, spin states and valences, in the ground state's cell and magnetic order.", "It lies 12 meV per atom below the state that HSE06 reaches without a search, which has no gap.", "Atoms of Ir whose moments are alike in size in r²SCAN, at about 0.19 μB, have from 0.09 to 0.61 μB in it.", "Its electrons have less symmetry than the structure, which wasn't relaxed in that state.", "A distortion would probably widen the gap.", "The DFT code warns that a still lower state of the electrons may exist.", "The search can miss a lower state, and doesn't try orders of the charges or orbitals that need a larger cell.", "The gap is from a k-mesh of 18 points, and changes by under 1% on one of 48.", "HSE06 can hold up moments and open a false gap in a compound of a 4d or 5d metal that is really a metal, as many ruthenates and molybdates are.", "The structure was relaxed as a metal's, since r²SCAN leaves it no gap.", "The remaining notes are on the crystal's structure and ground state.", "The magnetic order is undecided, since the lowest states are too close to rank with confidence.", "The Ir ions lie on a symmetry axis and, by a rough count from the net moment, may have their d level partly filled. Uniform strains that split it led to no clearly lower state, but no run started from a Jahn–Teller distortion that alternates from ion to ion. So r²SCAN could have missed a gap that needs such a distortion, or an order of the orbitals or charges.", "Spin–orbit coupling takes the ground state's density of states at the Fermi level from 0.34 to 0.45 per eV per atom."]}, "run_times": {"this_property": ["HSE06 single point (30 atoms, 18 k-points, spin-polarised): 3.2 min on 16 vCPUs (Intel Xeon).", "HSE06 search for a lower state of the electrons (30 atoms, 18 k-points, spin-polarised): 2.6 h on 16 vCPUs (Intel Xeon).", "HSE06 single point with a search for the band edges (30 atoms, 18 k-points, spin-polarised): 2.5 min on 16 vCPUs (Intel Xeon).", "HSE06 single point with a search for the band edges, on a denser k-mesh (30 atoms, 48 k-points, spin-polarised): 8.9 min on 16 vCPUs (Intel Xeon).", "Together these used 46 vCPU-hours."]}}